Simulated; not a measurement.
{"formula": "ScPSe3S", "space_group": "P-1", "property": "point defect", "of": {"defect": "Zr on Sc's site"}, "method": {"name": "r²SCAN+rVV10 supercell at one k-point, searched from several starting structures in PBEsol, corrected for its size, and set against HSE06's band edges", "program": "VASP 6.6.1, with our DFT code for the band edges and the permittivity, and pydefect 0.10.1 for the correction"}, "notes": ["Charges from +1 to −1 were calculated, in a supercell of 48 atoms whose images lie 10.5 Å apart. There, at one mean-value k-point, away from Γ, VASP relaxed ten defect structures with PBEsol, and then, with r²SCAN+rVV10, the best at each charge that the defect held. A relaxation stops, often at its first step in the second functional, once it is predicted to gain under 4 meV more in the first or 8 meV in the second, and that gain is counted. One that runs out of steps may have up to 50 meV left. The size correction (after Kumagai and Oba) uses a static permittivity of 5.7 to 13.4 by axis.", "The remaining notes are on the crystal's structure and ground state.", "The gap in r²SCAN+rVV10 is typically 20 to 30% too narrow, by our tests."], "caution": "Some of these results are doubtful; see the notes after them.", "values": {"host_band_gap_eV": 2.0, "stable_charges": [1, 0], "further_charges_may_be_stable": true, "transition_levels": [{"charges": "+1/0", "above_valence_band_eV": 1.42, "below_conduction_band_eV": 0.58}], "formation_energy_with_fermi_level_at_valence_band_top_eV": {"+1": -0.46, "0": 0.96, "-1": 3.47}, "formation_energy_with_fermi_level_in_mid_gap_eV": 0.55, "growth_for_these_energies": {"favours_the_defect": "most", "chemical_potentials_from_elements_at_0_K_eV": {"Zr": -4.97, "Sc": -4.98}, "in_equilibrium_with": ["solid ScPSe₄ (structure by analogy)", "solid P₂Se₇ (structure by analogy)", "solid P₂Se₃ (structure by analogy)", "solid ZrP₂Se₆ from Alexandria"]}, "unpaired_electrons": {"+1": 0, "0": 1}, "capture_of_a_carrier": {"charge_before": 0, "captures": "hole", "zero_phonon_line_eV": 1.42, "relaxation_energy_eV": 0.14, "mean_phonon_energy_meV": null, "huang_rhys_factor": null, "classical_barrier_to_nonradiative_capture_eV": null, "emission_peak_if_radiative_eV": 1.28, "emission_width_at_300_K_eV": 0.2}}, "structure": {"cell": {"a": 6.499, "b": 6.728, "c": 6.955, "alpha": 84.63, "beta": 89.45, "gamma": 78.54}, "sites": [["Sc", "2i", 0.2114, 0.1869, 0.0653], ["P", "2i", 0.3133, 0.7764, 0.8094], ["Se", "2i", 0.0642, 0.0531, 0.7401], ["Se", "2i", 0.119, 0.5439, 0.787], ["Se", "2i", 0.4127, 0.2636, 0.374], ["S", "2i", 0.4138, 0.7886, 0.0874]], "relaxed_in": "r²SCAN+rVV10", "starting_structure": "a calculated one from the Open Quantum Materials Database"}, "ground_state": {"method": "r²SCAN+rVV10", "program": "our DFT code", "energy_above_hull_meV_per_atom": 5, "magnetic_order": "none"}, "notes_on_the_results": {"notes": ["Aligned by the mean electrostatic potential, HSE06's valence-band top lies 0.27 eV below r²SCAN+rVV10's, and its conduction-band bottom 0.31 eV above r²SCAN+rVV10's, whose gap is 1.42 eV with the supercell's settings. Unless it is said below, a deep level stays put while those edges move, so its depth changes by that edge's shift.", "At a charge of +1, it has 5 Se at 2.66 to 2.83 Å and 2 S at 2.67 to 2.73 Å, where Sc had 5 Se at 2.67 to 2.91 Å and 2 S at 2.68 to 2.73 Å. At a charge of 0, with one unpaired electron and 46% of the atoms' spin on one Zr, it has 2 S at 2.67 to 2.73 Å and 5 Se at 2.70 to 2.85 Å, where Sc had 5 Se at 2.67 to 2.91 Å and 2 S at 2.68 to 2.73 Å.", "These energies put the crystal 5 meV per atom above its competing phases of other formulas, which is within the functional's error, so it is taken as level with them, which narrows the chemical potentials' range or fixes them.", "At a charge of 0 the defect can capture a hole from the valence-band top, which frees 1.42 eV. The atoms then move, by 1.6 amu^½ Å in mass-weighted distance, and give 0.14 eV to phonons, so the emission peaks at 1.28 eV. Of that relaxation, 0.07 eV is the correction for the cell's size, mostly for the ions' polarisation beyond it. The motion and its forces are only those within the cell. They relax too little within the cell for the phonons' energy to be told from noise, but by a classical estimate the band is 0.20 eV wide at half its height at 300 K. As it came, that energy is 28 meV, for a Huang–Rhys factor of 5.0, which is only for information. The two states' parabolas cross 2.9 eV up, which is the classical barrier to capture without light. Any error in HSE06's gap passes into these energies. This isn't the light of a transition within Zr's own d or f shells, which wasn't calculated. With so little relaxation the barrier can't be told from noise either. The hole is taken from its band's edge, though by this method it first traps itself in this crystal, by 0.16 eV, which would lower the zero-phonon line by as much. In our tests in GaN, this method's emission peaks were 0.15 to 0.9 eV too low.", "Where Zr has a partly filled d or f shell, its levels are less sure, since r²SCAN misplaces such a shell. At a charge of −1 the extra electrons spread widely from each of the search's usual starting structures that settled in PBEsol, whose conduction band lies too low. So four distorted starting structures were relaxed again at a k-point where that band lies 0.22 eV higher. The lowest structure that kept those electrons localised gave no such state back at the usual k-point, with its atoms held. A DX centre isn't ruled out.", "With the Fermi level less than 0.46 eV above the valence-band top its energy is below zero, so it would form until it had pushed the Fermi level back.", "At a charge of −1, where it isn't stable, the last carriers may be the band's own, which only so small a cell holds near the defect. Only the nearest neighbours are listed, so longer bonds may be left out."], "on_the_method": {"known_error": "Twenty donors' levels were 0.15 eV from measured ones on average, but the seven deeper than 0.1 eV were 0.4 off and the worst 1.4; formation energies were 0.5 eV off for Schottky and Frenkel pairs, nearly all in halides, and a like calculation of neutral oxygen vacancies was 0.8 eV off."}}, "run_times": {"this_property": ["Our DFT code, r²SCAN single point (12 atoms, 36 k-points): 13 s on 4 vCPUs (AMD EPYC).", "Our DFT code, r²SCAN single point (12 atoms, 144 k-points): 13 s on 16 vCPUs (AMD EPYC).", "Our DFT code, r²SCAN single point with band energies (12 atoms, 36 k-points, bands at 101 k-points): 11 s on 16 vCPUs (AMD EPYC).", "Our DFT code, r²SCAN single point with band energies (12 atoms, 36 k-points, bands at 22 k-points): 18 s on 4 vCPUs (AMD EPYC).", "Our DFT code, HSE06 single point with band energies (12 atoms, 60 k-points, bands at 2 k-points): 2.8 min on 32 vCPUs (Intel Xeon).", "Our DFT code, r²SCAN single point with band energies (12 atoms, 72 k-points, bands at 4 k-points): 15 s on 4 vCPUs (AMD EPYC).", "Our DFT code, r²SCAN DFPT Γ-point phonons, permittivity and Born charges with their ground state (12 atoms, 60 k-points, further k-points of its own for the field's response): 69 s on 16 vCPUs (AMD EPYC).", "pydefect, finite-size charge corrections, 20 runs: 2 to 3 s each on 4 vCPUs, summing to 44 s.", "Its runs, timed or not, include those on the perfect crystal, and any on an element, but not those behind its hull of competing phases."]}}